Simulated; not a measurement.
{"formula": "C11H17N3O3", "space_group": "Pc", "property": "Bader charges", "method": {"name": "r²SCAN+rVV10, with Bader's analysis of the density", "program": "our DFT code", "known_error": "In our tests on over 100 crystals, our DFT code's and VASP's mean charges of an element differed by 0.01 e in the median, and by about 0.3 e at most, in perchlorates, where our DFT code's match a calculation with all the electrons."}, "notes": ["Sites are numbered by element in the order of the structure's list, and are given only where an element's atoms differ by 0.05 e or more.", "A Bader charge is not an oxidation state: in a salt it's usually smaller, and in an alloy it also counts how the atoms share the space.", "Our own script averages the atoms' charges, and gives any maximum of the density on a bond between two like atoms of a non-metal or metalloid to those atoms.", "The remaining notes are on the crystal's structure and ground state.", "In a crystal of molecules, the gap in r²SCAN+rVV10 was typically 35 to 45% narrower than by G₀W₀ in our tests."], "caution": "The crystal's structure or ground state is in some doubt; see the notes after the results.", "structure": {"cell": {"a": 3.859, "b": 8.301, "c": 17.117, "beta": 100.37}, "sites": [["C", "2a", 0, 0.0045, 0], ["C", "2a", 0.0746, 0.1719, 0.9868], ["C", "2a", 0.0624, 0.1151, 0.4434], ["C", "2a", 0.2783, 0.3744, 0.8995], ["C", "2a", 0.2744, 0.0949, 0.8627], ["C", "2a", 0.2784, 0.1881, 0.3235], ["C", "2a", 0.4752, 0.4729, 0.1999], ["C", "2a", 0.5689, 0.442, 0.628], ["C", "2a", 0.676, 0.2686, 0.6472], ["C", "2a", 0.8221, 0.0723, 0.1332], ["C", "2a", 0.8695, 0.9567, 0.0693], ["H", "2a", 0.0343, 0.2402, 0.2915], ["H", "2a", 0.2167, 0.4486, 0.9473], ["H", "2a", 0.1139, 0.4092, 0.8435], ["H", "2a", 0.2788, 0.4594, 0.725], ["H", "2a", 0.4357, 0.2827, 0.3566], ["H", "2a", 0.3439, 0.4443, 0.5789], ["H", "2a", 0.3681, 0.3537, 0.1835], ["H", "2a", 0.422, 0.1311, 0.282], ["H", "2a", 0.455, 0.2013, 0.6626], ["H", "2a", 0.5539, 0.389, 0.8946], ["H", "2a", 0.6312, 0.165, 0.1096], ["H", "2a", 0.7055, 0.4594, 0.247], ["H", "2a", 0.7422, 0.0108, 0.1832], ["H", "2a", 0.7809, 0.5067, 0.6067], ["H", "2a", 0.8358, 0.2698, 0.5332], ["H", "2a", 0.8886, 0.2615, 0.6991], ["H", "2a", 1.067, 0.1369, 0.1534], ["O", "2a", 0.0029, 0.2618, 0.4481], ["O", "2a", 0.0302, 0.2837, 0.0311], ["O", "2a", 0.3941, 0.1342, 0.8038], ["N", "2a", 0.2072, 0.2068, 0.9172], ["N", "2a", 0.2026, 0.0641, 0.3783], ["N", "2a", 0.7918, 0.196, 0.5788]], "relaxed_in": "r²SCAN+rVV10", "starting_structure": "a measured one from the Crystallography Open Database"}, "values": {"mean_charges_e": {"C": 0.57, "H": 0.07, "O": -1.23, "N": -1.3}, "charges_of_unlike_sites_e": {"C1": -0.02, "C2": 1.4, "C3": 1.37, "C4": 0.32, "C5": 1.95, "C6": 0.32, "C7": -0.01, "C8": 0.03, "C9": 0.35, "C10": -0.02, "C11": 0.61, "H1": 0.04, "H2": 0.12, "H3": 0.03, "H4": 0.01, "H5": 0.08, "H6": 0.03, "H7": 0.01, "H8": 0.07, "H9": 0.05, "H10": 0.06, "H11": 0.09, "H12": -0.01, "H13": 0.04, "H14": 0.04, "H15": 0.52, "H16": 0.05, "H17": 0.06}, "mean_basin_volumes_Å3": {"C": 7.7, "H": 5.8, "O": 17.2, "N": 11.5}}, "ground_state": {"method": "r²SCAN+rVV10", "program": "our DFT code", "energy_above_hull_meV_per_atom": 124, "magnetic_order": "none"}, "notes_on_the_results": {"notes": ["The remaining notes are on the crystal's structure and ground state.", "Its volume ends 9% smaller and its cell's a ends 6% shorter than in the measured structure from which it began. The calculation leaves out thermal and zero-point expansion."]}, "run_times": {"this_property": ["Our DFT code, r²SCAN+rVV10 single point with Bader charges (68 atoms, 80 k-points): 45 s on 16 vCPUs (Intel Xeon)."]}}